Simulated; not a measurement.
{"material": "AlN with Zn on 12.5% of the cation sites and Mo on 4.17% of the cation sites, stress-free", "series": ["AlN with 3n Zn on cation sites and n Mo on cation sites, in a cell of 48 formula units, stress-free: the number n changes"], "method": "Plane-wave PAW DFT in our DFT code, with static nuclei, in a neutral periodic cell of 48 formula units, Al40Zn6Mo2N48. Structures were searched with the learned potential PET-MAD, which also proposed the steps, and relaxed on r²SCAN+rVV10's forces at the k-point (¼, ¼, ¼). Values in r²SCAN, PBEsol and LDA are each relaxed again in that functional, on its own lattice, and HSE06's are single points on the r²SCAN+rVV10 structures. Energies, gaps and charges are taken on four k-points that include Γ, after a search for lower electronic states, which also tries spin in the main method, and in the others if the gap is narrow. A gap is between the last filled and the first empty level there, a defect's included. The smooth cutoff is centred at 570 eV, or 510 eV in HSE06. The cell's size and c/a are free, and it keeps its hexagonal shape. The cations are in one fixed quasi-random arrangement. Coordinations are Hoppe's effective ones, with their weighted bond lengths. The dopants' and vacancies' sites aren't searched again in the reversed state, so it can differ in energy. Uniform reversal is a climbing elastic band on which the columns of atoms along c are held in step. The atoms are otherwise free. A barrier is its top over the starting state. That top wasn't tested for a second unstable direction, so a lower way may lie beside it. The polarisation is half the charge that a reversal moves along c, by Berry phases. Those phases, and the images' and the reversed state's energies, are at (¼, ¼, ¼). The steepest slope is the field along c at which the band's own path would run downhill throughout. Nothing is relaxed in a field, so it only estimates the intrinsic coercive field. Real films switch by nuclei and moving walls, at lower fields. The free path holds no atoms, and its barrier depends on the cell's size. It was searched with PET-MAD, on which its way between the saddles rests. The other methods have only the saddle that is highest in the main one.", "known_errors": ["The checks against measurements give mean differences, for r²SCAN+rVV10 unless another method is named. Our marks were set beforehand. A value's is in brackets, and changes between compositions or stresses have to be within 50% of their size, with 80% going the right way.", "The polarisation, against the remanent one of AlScN, AlBN, AlYN, AlGdN, GaScN and ZnMgO films: 7% off on 15 values (mark 10%); the changes are 37% off; 6 of 6 go the right way. This met our marks.", "The steepest slope of a uniform reversal's energy against its polarisation, in stress-free cells, against alloy films' coercive fields: 4.0 times as large on 9 values (mark 50%). This missed our marks. In clamped AlScN it's 6 times. Films switch by nuclei and moving walls.", "That slope's relative changes, against those of coercive fields: the changes are 39% off; 12 of 14 go the right way. This met our marks.", "Barriers have no measured values. Other dopants weren't checked, nor the effects of vacancies.", "VASP's r²SCAN+rVV10 differs by 1% on 6 barriers (of 228 meV per formula unit on average).", "In undoped crystals, on 24 barriers (of 409 meV per formula unit on average), the differences from the RPA are 3% for r²SCAN+rVV10, 4% for r²SCAN, 8% for PBEsol, 4% for LDA and 2% for HSE06.", "The free path is searched twice, the second time harder, and the lower sound one is kept. ", "Our DFT code warns that the Berry phases' mesh is coarse, but 2×2×4 k-points changed 7 polarisations by 0.2% at most.", "Another quasi-random arrangement of the dopants changed 12 uniform barriers by 4% on average, and 19 meV per formula unit at most."], "doubts": ["Some of these results are doubtful; see the notes after them."], "starting_state": {"r²SCAN+rVV10": {"a_A": 3.141, "c_A": 5.011, "c_over_a": 1.596, "mean_u": 0.3829, "least_and_most_buckling_of_a_column_A": [0.48, 0.66], "volume_per_cation_site_A3": 21.4, "by_element": {"Al": {"coordination": 3.9, "bond_A": 1.886, "bader_charge_e": 2.5}, "Zn": {"coordination": 3.9, "bond_A": 2.02, "bader_charge_e": 1.1}, "Mo": {"coordination": 3.9, "bond_A": 1.867, "bader_charge_e": 2.26}, "N": {"coordination": 3.9, "bond_A": 1.898, "bader_charge_e": -2.31}}}, "gap_eV": {"r²SCAN+rVV10": 0.59, "HSE06": 1.4}}, "uniform_reversal": {"by the layered hexagonal structure": {"motion": "Each buckled layer flattens, and buckles the other way.", "barrier_meV_per_formula_unit": {"r²SCAN+rVV10": 188.6, "r²SCAN": 198.8, "PBEsol": 157.7, "LDA": 155.3, "HSE06": 188.4}, "no_polarisation": {"r²SCAN+rVV10": "The gap falls under 0.15 eV on this route.", "r²SCAN": "The gap falls under 0.15 eV on this route.", "PBEsol": "The gap falls under 0.15 eV on this route.", "LDA": "The gap falls under 0.15 eV on this route."}, "reversed_state's_energy_meV_per_formula_unit": {"r²SCAN+rVV10": 4.8, "r²SCAN": 4.8, "PBEsol": 4.5, "LDA": 4.6}, "r²SCAN+rVV10": {"images": {"energy_meV_per_formula_unit": [0.0, 14.8, 51.9, 103.3, 153.7, 183.8, 188.9, 184.3, 155.6, 106.9, 56.5, 19.7, 4.8], "largest_force_left_eV_per_A": 0.07}}, "top": {"r²SCAN+rVV10": {"a_A": 3.308, "c_A": 4.251, "c_over_a": 1.285, "mean_u": 0.5024, "least_and_most_buckling_of_a_column_A": [-0.02, 0.0], "volume_per_cation_site_A3": 20.15, "by_element": {"Al": {"coordination": 4.4, "bond_A": 1.939, "bader_charge_e": 2.52}, "Zn": {"coordination": 4.5, "bond_A": 2.056, "bader_charge_e": 1.16}, "Mo": {"coordination": 4.3, "bond_A": 1.915, "bader_charge_e": 2.27}, "N": {"coordination": 4.4, "bond_A": 1.949, "bader_charge_e": -2.34}}}, "gap_eV": {"r²SCAN+rVV10": 0.03, "HSE06": 0.7}}}}, "lowest_free_path_found": {"search": "PET-MAD relaxed 10 paths, towards 1 reversed state. The one that was kept, by its r²SCAN+rVV10 top, began as the route by the layered hexagonal structure, taken by single columns. It has 20 high summits in PET-MAD, of which r²SCAN+rVV10 refined 1.", "barrier_meV_per_formula_unit": {"r²SCAN+rVV10": 86.4, "r²SCAN": 81.7, "PBEsol": 84.4, "LDA": 88.6, "HSE06": 80.5}, "r²SCAN+rVV10": {"barrier_eV_per_cell": 4.15, "barrier_over_the_lowest_uniform_one": 0.46, "columns_at_the_top": {"under a fifth of the way": 10, "on their way": 1, "over four fifths of the way": 13}}, "top": {"r²SCAN+rVV10": {"a_A": 3.148, "c_A": 5.105, "c_over_a": 1.622, "mean_u": 0.513, "least_and_most_buckling_of_a_column_A": [-0.67, 0.69], "volume_per_cation_site_A3": 21.9, "by_element": {"Al": {"coordination": 3.8, "bond_A": 1.883, "bader_charge_e": 2.5}, "Zn": {"coordination": 3.7, "bond_A": 2.0, "bader_charge_e": 1.11}, "Mo": {"coordination": 3.9, "bond_A": 1.862, "bader_charge_e": 2.26}, "N": {"coordination": 3.8, "bond_A": 1.894, "bader_charge_e": -2.31}}}, "gap_eV": {"r²SCAN+rVV10": 0.7, "HSE06": 1.53}}}, "changes": {"from": "AlN, stress-free", "the barrier to uniform reversal by the layered hexagonal structure, in meV per formula unit": {"r²SCAN+rVV10": -37.6, "r²SCAN": -36.0, "PBEsol": -36.8, "LDA": -38.8, "HSE06": -35.2, "methods_agree_on_the_sign": "yes"}, "the barrier on the lowest free path found, in meV per formula unit": {"r²SCAN+rVV10": -8.6, "r²SCAN": -9.7, "PBEsol": -8.1, "LDA": -7.4, "HSE06": -11.5, "methods_agree_on_the_sign": "yes"}}, "r²SCAN+rVV10_structure_at_the_top_by_the_layered_hexagonal_structure": {"cell_A": [[9.924, 0.0, 0.0], [0.0, 11.46, 0.0], [0.0, 0.0, 8.502]], "fractional_positions": {"Al": "0.0038 0.0014 0.9703; 0.1654 0.2511 0.9677; 0.9994 0.1654 0.2183; 0.1657 0.4130 0.2238; 0.0014 0.0022 0.4700; 0.1639 0.2500 0.4723; 0.9974 0.1659 0.7221; 0.1606 0.4133 0.7162; 0.0012 0.5007 0.9709; 0.1673 0.7487 0.9693; 0.0038 0.6676 0.2192; 0.1662 0.9159 0.2210; 0.9989 0.5010 0.4693; 0.1656 0.7507 0.4708; 0.0003 0.6678 0.7214; 0.1652 0.9165 0.7192; 0.3277 0.0026 0.9703; 0.4953 0.2488 0.9805; 0.3289 0.1651 0.2225; 0.4982 0.4121 0.2245; 0.4982 0.2459 0.4594; 0.3291 0.1638 0.7181; 0.3313 0.4992 0.9839; 0.4994 0.7426 0.9735; 0.4960 0.9194 0.2418; 0.5024 0.7471 0.4656; 0.4976 0.9182 0.6990; 0.8365 0.2543 0.9730; 0.6694 0.1672 0.2344; 0.6702 0.9996 0.4700; 0.8364 0.2543 0.4671; 0.6713 0.1674 0.7069; 0.8363 0.4179 0.7218; 0.6691 0.4997 0.9937; 0.8342 0.7425 0.9744; 0.8385 0.9152 0.2355; 0.6716 0.5014 0.4466; 0.8342 0.7449 0.4662; 0.6675 0.6739 0.7233; 0.8376 0.9138 0.7057", "Zn": "0.3278 0.0009 0.4698; 0.3314 0.6676 0.2219; 0.3257 0.5078 0.4522; 0.3335 0.6748 0.7186; 0.8394 0.4168 0.2194; 0.6663 0.6719 0.2188", "Mo": "0.5019 0.4165 0.7147; 0.6673 0.9995 0.9710", "N": "0.9981 0.0011 0.2174; 0.1638 0.2471 0.2204; 0.9977 0.1664 0.4723; 0.1576 0.4119 0.4780; 0.9962 0.0010 0.7254; 0.1637 0.2458 0.7223; 0.9985 0.1671 0.9704; 0.1656 0.4149 0.9638; 0.0100 0.5033 0.2202; 0.1581 0.7559 0.2195; 0.9987 0.6653 0.4719; 0.1570 0.9161 0.4716; 0.0007 0.5022 0.7228; 0.1545 0.7567 0.7233; 0.9995 0.6652 0.9708; 0.1647 0.9179 0.9709; 0.3347 0.0010 0.2049; 0.5017 0.2443 0.2204; 0.3326 0.1750 0.4728; 0.5119 0.4079 0.4733; 0.3358 0.9993 0.7371; 0.5026 0.2446 0.7239; 0.3323 0.1700 0.9699; 0.5047 0.4113 0.9698; 0.3339 0.4830 0.2100; 0.5011 0.7631 0.2111; 0.3353 0.6770 0.4756; 0.5104 0.9161 0.4704; 0.3386 0.4846 0.7307; 0.5111 0.7624 0.7310; 0.3326 0.6624 0.9657; 0.5079 0.9214 0.9706; 0.6695 0.0015 0.2221; 0.8325 0.2417 0.2194; 0.6672 0.1658 0.4715; 0.8315 0.4181 0.4884; 0.6703 0.0021 0.7199; 0.8314 0.2485 0.7235; 0.6648 0.1664 0.9700; 0.8316 0.4179 0.9552; 0.6583 0.4950 0.2217; 0.8425 0.7553 0.2201; 0.6682 0.6636 0.4870; 0.8339 0.9172 0.4707; 0.6599 0.5025 0.7231; 0.8359 0.7533 0.7234; 0.6694 0.6616 0.9573; 0.8303 0.9154 0.9713"}}, "notes_on_the_results": {"doubts": ["In r²SCAN+rVV10 the top of the route by the layered hexagonal structure has almost no gap, for which these k-points are few."]}, "run_times": ["one route's r²SCAN+rVV10 relaxations and elastic bands in our DFT code, with starts and steps from PET-MAD (96 atoms): 1,684 s on 8 vCPUs (Intel Xeon).", "a search for paths with PET-MAD, and its r²SCAN+rVV10 saddles in our DFT code, 2 runs (96 atoms): 2,693 to 4,457 s each on 16 vCPUs (AMD EPYC).", "r²SCAN+rVV10 single points in our DFT code, with a search for lower electronic states and Bader charges (96 atoms): 815 s on 8 vCPUs (AMD EPYC).", "the phases, bands and saddle relaxed again in r²SCAN, in our DFT code, with steps from PET-MAD (96 atoms): 357 s on 8 vCPUs (AMD EPYC).", "r²SCAN single points in our DFT code, with a search for lower electronic states (96 atoms): 2,397 s on 8 vCPUs (Intel Xeon).", "the phases, bands and saddle relaxed again in PBEsol, in our DFT code, with steps from PET-MAD (96 atoms): 352 s on 8 vCPUs (AMD EPYC).", "PBEsol single points in our DFT code, with a search for lower electronic states (96 atoms): 738 s on 8 vCPUs (Intel Xeon).", "the phases, bands and saddle relaxed again in LDA, in our DFT code, with steps from PET-MAD (96 atoms): 282 s on 8 vCPUs (AMD EPYC).", "LDA single points in our DFT code, with a search for lower electronic states (96 atoms): 445 s on 8 vCPUs (AMD EPYC).", "HSE06 single points in our DFT code, with a search for lower electronic states (96 atoms): 110 s on one H100.", "r²SCAN+rVV10 single points in our DFT code, with a search for lower electronic states and Berry phases (96 atoms): 4,744 s on 8 vCPUs (Intel Xeon).", "r²SCAN single points in our DFT code, with a search for lower electronic states and Berry phases (96 atoms): 1,514 s on 8 vCPUs (Intel Xeon).", "PBEsol single points in our DFT code, with a search for lower electronic states and Berry phases (96 atoms): 382 s on 8 vCPUs (Intel Xeon).", "LDA single points in our DFT code, with a search for lower electronic states and Berry phases (96 atoms): 379 s on 8 vCPUs (AMD EPYC)."]}